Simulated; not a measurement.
{"formula": "LiB", "space_group": "P6_3/mmc", "property": "optical response and colour of a metal", "method": {"name": "r²SCAN", "program": "dft", "known_error": "In our tests on 21 metals, its reflectance near 633 nm missed the measured one by 4 percentage points in the median, but by 19 to 28 in copper, TiN and AuAl₂, and in an earlier test by 38 in VN."}, "notes": ["The spectrum is that of independent particles, without local fields or spin–orbit coupling. The free electrons' damping isn't calculated, but taken as 0.1 eV. The transitions between bands are smeared by 0.1 eV, and their lifetimes, which would smooth peaks and dips, are left out.", "A reflectance is a flat surface's at normal incidence, and the colour is that of its mirror reflection in daylight. They and ε are means over polarisations. The film is free-standing and has that mean ε, and the sunlight is AM1.5G. The sphere is far smaller than the wavelength, and a value for a range is a mean over photon energy. The dip is the lowest clear local minimum from 390 to 750 nm, and its place is only rough.", "The lowest plasmon is taken as the first energy at which ε₁ rises through zero with an ε₂ under 2, or under 5 if that zero is sharp. The strongest peak of energy loss can lie far higher."], "structure": {"cell": {"a": 4.023, "c": 3.1}, "sites": [["Li", "2c", "1/3", "2/3", 0.25], ["B", "2b", 0, 0, 0.25]], "relaxed_in": "r²SCAN", "starting_structure": "a calculated one from the Materials Project"}, "values": {"unscreened_plasma_energy_of_free_electrons_eV": 4.89, "least_unscreened_plasma_energy_over_polarisations_eV": 2.56, "polarisation_of_plasmon_and_onset": "along c", "lowest_plasmon_eV": 7.21, "interband_onset_eV": null, "reflectance_percent": {"450 nm": 35, "550 nm": 37, "633 nm": 48, "650 nm": 50}, "permittivity_at_633_nm": {"ε1": -11, "ε2": 7.1}, "dip_in_reflectance": {"wavelength_nm": 480, "reflectance_percent": 35}, "interband_ε2": {"0.5 eV": 27, "0.75 eV": 26, "1 eV": 20, "1.25 eV": 17, "1.5 eV": 15, "2 eV": 6.1, "3 eV": 1.3, "5 eV": 1.7}, "plasmonic_quality_−ε1/ε2_at_633_nm": 1.6, "colour_CIELAB": {"L*": 69, "a*": 7, "b*": 5, "C*": 9}, "sunlight_absorbed_by_an_opaque_piece_percent": 53, "daylight_through_a_10_nm_film_percent": 56, "width_of_hyperbolic_range_eV": 3.63, "absorption_of_a_small_sphere_in_water_um2_per_um3": {"400 to 700 nm": 13, "700 to 1350 nm": 11}, "mean_interband_ε2_from_800_to_2500_nm": 21}, "ground_state": {"method": "r²SCAN", "program": "dft", "energy_above_hull_meV_per_atom": 31, "magnetic_order": "none"}, "notes_on_the_results": {"notes": ["The free electrons' plasma energy is 4.89 eV (2.6 across c and 7.7 along c). The plasmon is given for light polarised along c, where the crystal conducts best. With the transitions between bands, the lowest plasmon lies at 7.21 eV, where that polarisation's ε₁ rises through zero and ε₂, with the free electrons' part, is 0.36. By axis, the lowest plasmons are: none under 8 eV (a zero at 1.01 eV is too damped) across c and 7.21 eV along c.", "Up to 8 eV, the mean ε₂ of the transitions between bands has local peaks of 29 at 0.6 eV and 7.4 at 6.7 eV. For light polarised along c, the ε₂ of the transitions between bands is already over 1 at 0.3 eV, the lowest energy that is looked at, so no onset is given. But it falls under 1 higher up. Counting only energies below 5 eV, it stays there longest from 3.59 eV, and that stretch ends at 9.97 eV. A clear window, in which it stays under 1 just above the plasmon, is looked for only where the plasmon lies under 5 eV.", "At 633 nm, by axis, ε is −0.35 + 3.3i across c and −33 + 15i along c. Depending on the polarisation, it reflects 28% across c and 88% along c, a contrast of 60 points.", "Between 0.5 and 5 eV, a small sphere of it in water absorbs with its most prominent peak at 4.75 eV, where its cross-section for each volume is 411 μm² per μm³ and ε is −3.5 + 0.42i for the polarisation that absorbs most. The sphere's plasmon needs ε₁ near −3.5 and a small ε₂.", "From 2.42 eV to 6.05 eV the crystal is hyperbolic: ε₁ is negative for one polarisation and positive for another, and in both larger in size than ε₂. The loss matters least at 3.84 eV, where ε is 4.5 + 0.79i across c and −6.8 + 0.87i along c. Its lower end is set by the positive ε₁, and just beyond it ε is 1.5 + 1.6i across c. Its upper end is set by the positive ε₁, and just beyond it ε is 6.5 + 6.6i across c."]}, "run_times": {"this_property": ["r²SCAN single point with independent-particle optics (4 atoms, 1,694 k-points, 16 empty bands): 47 s on 4 vCPUs (AMD EPYC)."]}}